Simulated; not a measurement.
{"series": "Co(CH3CH(CH3)NCHCNCH(CH3)CH3)* → Co* + CH3CH(CH3)NCHCNCH(CH3)CH3*, on the clean faces of conductors", "what_changes": "the face", "about": "These values are gathered from the members' own records, and the series may have further members that aren't given here. A pair of members is compared in the methods that have both. The methods disagree on it if two put it in opposite orders, each by more than any stated margin, and it's otherwise too close to tell if one is within that margin. Signs are counted likewise. A percentage is null where the mean size is within the margin. Agreement between methods doesn't show that they're right.", "quantities": [{"quantity": "the reaction's energy, in eV", "methods_and_checks": ["Plane-wave PAW DFT. rev-vdW-DF2 made the structures and vibrations, from starts that learned potentials proposed, and r²SCAN+rVV10, optB88-vdW and RPBE are single points on those structures. optB88-vdW is close kin to rev-vdW-DF2, so their agreement shows little, and RPBE has no dispersion, so it binds large fragments too weakly. A star marks what is adsorbed. Each fragment is alone in its cell on a clean face, where a film that grows is crowded and rough. Energies are electronic, with no zero-point energy unless they say so. Against 9 binding energies of H, O and small molecules on Ru, Rh and Ir, derived from measurements, the mean absolute error was 0.33 eV (29% of the mean size) in rev-vdW-DF2, 0.49 (43%) in r²SCAN+rVV10, 0.33 (29%) in optB88-vdW and 0.29 (25%) in RPBE. In rev-vdW-DF2, all of them were too strong. RPBE's error is mostly that of NH₃ and two alkanes, which it binds too weakly or not at all. In rev-vdW-DF2, 7 differences between them of over 0.2 eV (0.61 on average) were 25% off, and 100% had the right sign. So rev-vdW-DF2 missed our pass mark (0.2 eV and 25%, with differences under 50% off and 85% right in sign). Trends between faces are barely tested. No measured case had a halogen, a precursor or a large ligand, or was on Mo or a compound. In all 26 whole reactions that were checked against tabulated enthalpies (of metal halides, carbonyls and RuO₄), all four methods put the way from the gaseous precursor to the film too far uphill, by a mean 1.6 to 1.9 eV a molecule (47% to 57% of the mean size). Their spread doesn't show this error, and how it's shared among the steps is unknown."], "members": [{"member": "CoSi(100)", "note": "Co(CH3CH(CH3)NCHCNCH(CH3)CH3)* has a moment, but r²SCAN+rVV10 would make the whole slab a magnet. So that method ran without spin, and its energy includes rev-vdW-DF2's change with spin, of -0.00 eV. Co* has a moment, but r²SCAN+rVV10 would make the whole slab a magnet. So that method ran without spin, and its energy includes rev-vdW-DF2's change with spin, of -0.08 eV.", "rev-vdW-DF2": 0.6, "r²SCAN+rVV10": 0.74, "optB88-vdW": 0.55, "RPBE": 0.45}, {"member": "CoSi₂(110)", "rev-vdW-DF2": -0.69, "r²SCAN+rVV10": -0.86, "optB88-vdW": -0.7, "RPBE": -0.58}, {"member": "CoSi₂(111)", "rev-vdW-DF2": 0.25, "r²SCAN+rVV10": 0.03, "optB88-vdW": 0.17, "RPBE": 0.13}], "agreement": {"margin": 0.05, "all methods but RPBE": {"on_each_member's_sign": {"agree": 2, "disagree": 0, "too_close_to_tell": 1}, "on_each_pair's_order": {"agree": 3, "disagree": 0}}, "all methods": {"on_each_member's_sign": {"agree": 2, "disagree": 0, "too_close_to_tell": 1}, "on_each_pair's_order": {"agree": 3, "disagree": 0}}, "r²SCAN+rVV10 against rev-vdW-DF2": {"on_each_member's_sign": {"agree": 2, "disagree": 0, "too_close_to_tell": 1}, "on_each_pair's_order": {"agree": 3, "disagree": 0}, "mean_difference": -0.0833, "mean_absolute_difference_as_percent_of_the_mean_size": 34.4, "mean_absolute_difference_in_changes_between_members_as_percent_of_their_mean_size": 27.9}, "optB88-vdW against rev-vdW-DF2": {"on_each_member's_sign": {"agree": 3, "disagree": 0}, "on_each_pair's_order": {"agree": 3, "disagree": 0}, "mean_difference": -0.0467, "mean_absolute_difference_as_percent_of_the_mean_size": 9.1, "mean_absolute_difference_in_changes_between_members_as_percent_of_their_mean_size": 5.4}, "RPBE against rev-vdW-DF2": {"on_each_member's_sign": {"agree": 3, "disagree": 0}, "on_each_pair's_order": {"agree": 3, "disagree": 0}, "mean_difference": -0.0533, "mean_absolute_difference_as_percent_of_the_mean_size": 24.7, "mean_absolute_difference_in_changes_between_members_as_percent_of_their_mean_size": 20.2}}}, {"quantity": "the barrier, as the rise from the reactants to the highest of them, the top and the products, in eV", "methods_and_checks": ["Plane-wave PAW DFT. rev-vdW-DF2 made the structures and vibrations, from starts that learned potentials proposed, and r²SCAN+rVV10, optB88-vdW and RPBE are single points on those structures. optB88-vdW is close kin to rev-vdW-DF2, so their agreement shows little, and RPBE has no dispersion, so it binds large fragments too weakly. A star marks what is adsorbed. Each fragment is alone in its cell on a clean face, where a film that grows is crowded and rough. Energies are electronic, with no zero-point energy unless they say so. Against 15 barriers of small molecules on Ru, Rh, Ir and NiAl, derived from measurements (three are those of functionals that match molecular beams, one of them RPBE), the mean absolute error was 0.41 eV (46% of the mean size) in rev-vdW-DF2, 0.50 (55%) in r²SCAN+rVV10, 0.35 (39%) in optB88-vdW and 0.16 (18%) in RPBE. On average rev-vdW-DF2 put the 7 from the gas 0.56 eV (77%) too low, the 5 splittings on the surface 0.29 eV (31%) too low and the 3 recombinations 0.28 eV (22%) too high. In rev-vdW-DF2, 29 differences between them of over 0.2 eV (0.87 on average) were 58% off, and 86% had the right sign. So rev-vdW-DF2 missed our pass mark (0.2 eV and 25%, with differences under 50% off and 85% right in sign). RPBE met it. Trends between faces are barely tested. No measured case had a halogen, a precursor or a large ligand, or was on Mo or a silicide. In all 26 whole reactions that were checked against tabulated enthalpies (of metal halides, carbonyls and RuO₄), all four methods put the way from the gaseous precursor to the film too far uphill, by a mean 1.6 to 1.9 eV a molecule (47% to 57% of the mean size). Their spread doesn't show this error, and how it's shared among the steps is unknown."], "members": [{"member": "CoSi(100)", "note": "Co(CH3CH(CH3)NCHCNCH(CH3)CH3)* has a moment, but r²SCAN+rVV10 would make the whole slab a magnet. So that method ran without spin, and its energy includes rev-vdW-DF2's change with spin, of -0.00 eV. Co* has a moment, but r²SCAN+rVV10 would make the whole slab a magnet. So that method ran without spin, and its energy includes rev-vdW-DF2's change with spin, of -0.08 eV. The top has a moment, but r²SCAN+rVV10 would make the whole slab a magnet. So that method ran without spin, and its energy includes rev-vdW-DF2's change with spin, of -0.26 eV. ", "rev-vdW-DF2": 1.19, "optB88-vdW": 1.09, "RPBE": 0.92}, {"member": "CoSi₂(110)", "rev-vdW-DF2": 0.23, "r²SCAN+rVV10": 0.2, "optB88-vdW": 0.2, "RPBE": 0.19}]}]}